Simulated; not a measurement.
{"formula": "K4BiPu3Se8", "space_group": "R-3m", "property": "Bader charges", "method": {"name": "r²SCAN+rVV10, with Bader's analysis of the density", "program": "our DFT code", "known_error": "In our tests on over 100 crystals, our DFT code's and VASP's mean charges of an element differed by 0.01 e in the median, and by about 0.3 e at most, in perchlorates, where our DFT code's match a calculation with all the electrons."}, "notes": ["Sites are numbered by element in the order of the structure's list, and are given only where an element's atoms differ by 0.05 e or more.", "A Bader charge is not an oxidation state: in a salt it's usually smaller, and in an alloy it also counts how the atoms share the space.", "Our own script averages the atoms' charges, and gives any maximum of the density on a bond between two like atoms of a non-metal or metalloid to those atoms.", "The values leave out spin–orbit coupling.", "The remaining notes are on the crystal's structure and ground state.", "A partly filled 5f shell has several states in r²SCAN, and a calculation can end in one that is up to 0.1 eV per atom above the lowest, with another gap and another ranking of the magnetic orders.", "r²SCAN puts the filled 5f levels of plutonium too high and the empty ones too low, so the real gap may be much wider than r²SCAN's.", "With spin–orbit coupling a gap in r²SCAN+rVV10 is usually too narrow, so it needn't be nearer the real one than the gap without.", "r²SCAN+rVV10 can choose the wrong magnetic order, or give one to a crystal that really has none."], "caution": "The crystal's structure or ground state is in some doubt; see the notes after the results.", "values": {"mean_charges_e": {"K": 0.8, "Bi": 1.2, "Pu": 1.74, "Se": -1.2}, "charges_of_unlike_sites_e": {"Se1": -1.27, "Se2": -1.18}, "mean_basin_volumes_Å3": {"K": 21.5, "Bi": 24.0, "Pu": 21.9, "Se": 38.0}}, "structure": {"cell": {"a": 8.581, "c": 22.576}, "sites": [["K", "3a", 0, 0, 0], ["K", "9e", 0.5, 0, 0], ["Bi", "3b", 0, 0, 0.5], ["Pu", "9d", 0.5, 0, 0.5], ["Se", "6c", 0, 0, 0.2368], ["Se", "18h", 0.1655, 0.8345, 0.0961]], "relaxed_in": "r²SCAN+rVV10", "starting_structure": "a calculated one from the Alexandria database"}, "ground_state": {"method": "r²SCAN+rVV10", "program": "our DFT code", "energy_above_hull_meV_per_atom": 0, "magnetic_order": "ferromagnetic", "kind_of_order_is_decided_in_this_method": false}, "notes_on_the_results": {"notes": ["The remaining notes are on the crystal's structure and ground state.", "The ground state's moments on plutonium are the spins alone, without the orbital moments that spin–orbit coupling brings. The real moments on plutonium, and their order, may be quite different, or they may vanish.", "The magnetic order is undecided, since the lowest states are too close to rank with confidence."]}, "run_times": {"this_property": ["Our DFT code, r²SCAN+rVV10 single point with Bader charges (16 atoms, 98 k-points, spin-polarised): 98 s on 16 vCPUs (Intel Xeon)."]}}